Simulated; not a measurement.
{"formula": "Pu2O5", "space_group": "C2/c", "property": "magnetic ground state among collinear orders", "method": {"name": "r²SCAN", "program": "dft", "known_error": "On compounds of Ce, Yb and the actinides in our tests, it told rightly whether a magnet has a net moment or is an antiferromagnet in 29 of 41, and gave moments to 30 of 43 that have no magnetic order."}, "notes": ["The moments are spins alone, and a site's is that within a sphere whose radius is about 0.4 of its atom's shortest bond.", "A label such as Pu1 counts that element's sites, in the structure's order.", "The values with spin–orbit coupling rest on a further run, with no atom moved and the spins started along c. All the others leave it out. A small change in an actinide's spin doesn't show that the coupling matters little.", "A partly filled 5f shell has several states in r²SCAN, and a calculation can end in one that is up to 0.1 eV per atom above the lowest, with another gap and another ranking of the magnetic orders.", "The moments on plutonium are the spins alone, without the orbital moment, which opposes the spin and is usually as large or larger. The real moments on plutonium, and their order, may be quite different, or they may vanish.", "r²SCAN puts the filled 5f levels of plutonium too high and the empty ones too low, so the real gap may be much wider than r²SCAN's, as it was by 1.5 to 2 eV in our tests of three dioxides.", "With spin–orbit coupling a gap in r²SCAN is usually too narrow, so it needn't be nearer the real one than the gap without."], "caution": "Some of these results are doubtful; see the notes after them.", "values": {"magnetic_order": "ferromagnetic", "kind_of_order_is_decided_in_this_method": false, "net_moment_μB_per_formula_unit": 6.0, "magnetisation_T": 0.62, "site_moments_μB": {"Pu1": 2.69, "Pu2": 2.52, "O1": -0.11, "O2": -0.14, "O3": -0.15}, "with_spin_orbit": {"sizes_of_spin_moments_μB": {"Pu": {"from": 2.37, "to": 2.52}}, "net_spin_moment_μB_per_formula_unit": 5.72}, "without_it_on_the_same_k_points": {"sizes_of_spin_moments_μB": {"Pu": {"from": 2.52, "to": 2.69}}, "net_spin_moment_μB_per_formula_unit": 6.0}, "list_of_orders": [{"order": "parallel spins", "energy_meV_per_magnetic_atom": 0}, {"order": "spins opposed in none of the Pu1–Pu2 pairs at 3.63 Å, none of the Pu1–Pu1 pairs at 4.09 Å, all of the Pu1–Pu2 pairs at 4.09 Å, all of the Pu2–Pu2 pairs at 4.13 Å and half of the Pu1–Pu2 pairs at 4.19 Å", "energy_meV_per_magnetic_atom": 0.2}, {"order": "spins opposed in none of the Pu1–Pu2 pairs at 3.63 Å, none of the Pu1–Pu1 pairs at 4.09 Å, none of the Pu1–Pu2 pairs at 4.09 Å, none of the Pu2–Pu2 pairs at 4.13 Å and all of the Pu1–Pu2 pairs at 4.19 Å", "energy_meV_per_magnetic_atom": 6.5}]}, "structure": {"cell": {"a": 9.268, "b": 6.542, "c": 8.181, "beta": 115.5}, "sites": [["Pu", "4a", 0, 0, 0], ["Pu", "4e", 0, 0.4582, 0.25], ["O", "4e", 0, 0.0929, 0.25], ["O", "8f", 0.0104, 0.2944, 0.9713], ["O", "8f", 0.2199, 0.4623, 0.3561]], "relaxed_in": "r²SCAN", "starting_structure": "a guess, made by putting other elements into another crystal's structure, and relaxing or resizing it with learned potentials"}, "ground_state": {"method": "r²SCAN", "program": "dft", "energy_above_hull_meV_per_atom": 31}, "notes_on_the_results": {"notes": ["By their coarse meshes of k-points, the list's energies can be several meV off.", "The magnetic order is undecided, since the lowest states are too close to rank with confidence. One of them has opposed spins and no net moment, and the values are for another. The pairs that O bridges at over 140° are Pu–O–Pu at 4.09 Å (140 to 147°) and 4.19 Å (175°).", "No state is clearly lower than this one, of those found from 14 collinear starts. The list's distances and energies, per Pu, are from rougher runs with fewer k-points, on the structure relaxed from parallel spins. With the two compared states relaxed and with the full k-points, the best other state lies 0.1 meV per Pu lower. That is so slight that parallel spins are shown by convention. The best other state turns over less often than the simplest orders do, as with two layers up and two down, or unevenly, as with one spin in four. Against parallel spins, the lowest of the simplest lies at +6.1 meV per Pu with the full k-points. The gap depends on the order: in r²SCAN and on the same k-points, another state, with opposed spins and no net moment, has a gap that is 0.34 eV wider. The list leaves out further states, from +8.3 up."]}}